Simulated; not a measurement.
{"formula": "MgSb2F12", "space_group": "P-1", "property": "barrier to an ion's migration", "of": {"ion": "Mg", "charge": 2, "mechanism": "interstitial", "path": "the easiest that leads in all three directions"}, "method": {"name": "r²SCAN+rVV10 in a supercell, on paths from nudged elastic bands in the learned potential PET-MAD", "program": "The DFT code, with UPET 0.3.1 and ASE 3.30 for the paths", "known_error": "For insulators' own interstitials we have compared only four barriers with measurements, and plain r²SCAN was 0.2 to 0.4 eV too low for F in three fluorites, and 0.06 for Ag in AgBr; the highest of those barriers is about 1.0 eV."}, "notes": ["The barrier is the least energy, above the lowest form of one isolated interstitial, at which the hops that were found join into one network in three directions. The energy to make the interstitial, its binding to other defects, and zero-point motion are left out.", "The supercell has 60 atoms and repeats every 9.8 Å, with the crystal's lattice held. The interstitial is made by adding Mg²⁺, against a uniform background charge, so no polaron goes with it.", "The potential's own figures, the hops' lengths and the size corrections come from structures that the learned potential PET-MAD relaxed and DFT didn't. The potential was trained on r²SCAN, and has no notion of charge.", "Each energy has its own size correction, for the strain between the defect and its periodic copies, which the potential finds in a cell of 300 atoms. By a sum over point charges, the charge's interaction with its copies makes the barrier too high by about 1.7 eV divided by the static permittivity, which wasn't calculated.", "The search follows a limited number of forms and hops, and can miss a lower path.", "Fixed settings of the search for hops, unless a run says otherwise: BFGS relaxes the defect's forms to 0.015 eV/Å or for 150 steps, whichever comes first. Each hop is first relaxed halfway along, in up to 5 of the roomiest ways past the atoms in between. Only hops that may bear on a barrier, and a few more, get a band, by one of those ways. Another way gets one only if its middle lies below that band's top, so a lower way can be missed. A band starts with 5 to 9 images between its ends, and has springs of 1 eV/Å² and the improved tangent. FIRE moves it to 0.3 eV/Å or for 25 steps, and then, with its top image climbing and looser limits for the others, to 0.04 eV/Å or for 80 steps. A band that passes a resting place is split there. A top image that hasn't settled is then moved on its own, by BFGS. A hop is given up if its ends relax to other places, if over 0.12 eV/Å is left on its top image, or if an atom jumps over 2.2 Å between images. In a larger cell BFGS relaxes each form and saddle to 0.01 eV/Å or for 110 steps, with a saddle kept from moving along its unstable mode, or along its band if none is found. It counts as lost there if its fastest atom's distance to one of its 4 nearest neighbours changes by over 0.3 Å. Any band still running 120 minutes into the search is stopped, and so is any relaxation at 180 minutes.", "Fixed settings of the denser bands in PET-MAD: up to 12 hops that still have no saddle, and may decide the easiest path or the barrier that was asked for, get such bands from two starts, and keep the lower. Those have 7 to 35 images between their ends, whatever number the run has set, and springs of 5 eV/Å². FIRE moves them whole for up to 250 steps, and only then do their top images climb, by BFGS. They are given up 220 minutes into the search, and in this potential the search's other two limits on time are 180 minutes longer than usual.", "Fixed settings of DFT's correction of a hop: it takes up to 10 quasi-Newton steps, which start from the potential's force constants and move no atom over 0.2 Å. They end once the next is predicted to change the energy by under 0.02 eV, or 0.06 after the last that is allowed, and that change is added. A saddle whose first forces reach 0.15 eV/Å (rms) is also tested by a step off it, if any step is left.", "The values leave out spin–orbit coupling.", "The remaining notes are on the crystal's structure and ground state.", "The gap of a halide in r²SCAN+rVV10 is typically 25 to 35% too narrow, by our tests."], "caution": "Some of these results are doubtful; see the notes after them.", "structure": {"cell": {"a": 4.933, "b": 5.337, "c": 8.507, "alpha": 74.33, "beta": 89.59, "gamma": 63}, "sites": [["Mg", "1a", 0, 0, 0], ["Sb", "2i", 0.2654, 0.5104, 0.7337], ["F", "2i", 0.0092, 0.7339, 0.8724], ["F", "2i", 0.0345, 0.2604, 0.4468], ["F", "2i", 0.0737, 0.26, 0.807], ["F", "2i", 0.4502, 0.7464, 0.0636], ["F", "2i", 0.4575, 0.7456, 0.7112], ["F", "2i", 0.4617, 0.7467, 0.3708]], "relaxed_in": "r²SCAN+rVV10", "starting_structure": "a guess, made by putting other elements into another crystal's structure, and relaxing or resizing it with learned potentials"}, "values": {"barrier_in_all_three_directions_eV": 2.75, "hops_calculated_in_DFT": [{"between": "form A and form D", "length_Å": 2.61, "saddle_above_the_lowest_form_eV": 2.44}, {"between": "form D and form G", "length_Å": 2.61, "saddle_above_the_lowest_form_eV": 2.75}, {"between": "form D and form F", "length_Å": 1.35, "saddle_above_the_lowest_form_eV": 2.88}, {"between": "form B and form F", "length_Å": 2.76, "saddle_above_the_lowest_form_eV": 2.88}, {"between": "form D and form E", "atoms_move_in_step": false, "atoms_move_by_Å": [2.24, 1.93], "saddle_above_the_lowest_form_eV": 3.13}], "energy_above_the_lowest_form_eV": {"form A": 0.0, "form G": 2.68}, "neighbours_of_the_ion_that_moves_farthest": {"at_the_limiting_saddle": "5 F at 1.83 to 2.09 Å", "nearest_other_atom_there": "F at 2.56 Å", "nearest_F_there_had_they_not_moved": "1.54 to 2.46 Å", "nearest_F_when_it_is_on_its_lattice_site": "6 at 1.99 Å"}, "size_correction_in_the_barrier_eV": -0.34, "by_the_learned_potential_alone": {"barrier_in_all_three_directions_eV": 2.71, "energies_along_the_limiting_hop_without_size_correction_eV": [2.3, 2.47, 2.65, 2.84, 3.01, 3.05, 2.9], "limiting_hop_bows_by_Å": 0.3}}, "ground_state": {"method": "r²SCAN+rVV10", "program": "dft", "energy_above_hull_meV_per_atom": 0, "magnetic_order": "none"}, "notes_on_the_results": {"notes": ["As the potential relaxes it, without DFT, the interstitial can rest in several forms. Form A is at (0.50, 0.00, 0.50), with 6 F at 1.98 Å. Form B, which is 1.57 eV higher, is at (0.25, 0.48, 0.42), with 6 F at 1.94 to 2.05 Å. Form C, which is 1.76 eV higher, is at (0.01, 0.92, 0.37), with 6 F at 1.88 to 2.20 Å. Form D, which is 2.37 eV higher, is at (0.44, 0.08, 0.18), with 6 F at 1.87 to 2.12 Å. Form E, which is 2.45 eV higher, is a pair of Mg atoms 4.49 Å apart, in place of one on a site of Mg. Form F, which is 2.85 eV higher, is at (0.30, 0.38, 0.12), with 6 F at 1.91 to 2.10 Å. Form G, which is 2.58 eV higher, is a pair of Mg atoms 5.20 Å apart, in place of one on a site of Mg.", "The path also needs 4 other kinds of hop, with lower saddles, which this calculation left to the potential.", "On the potential's interstitial and saddle, r²SCAN+rVV10 found forces of 0.19 eV/Å (rms). Relaxing them in r²SCAN+rVV10 moved atoms by up to 0.05 Å. That took 1 step for the interstitial and 1 step for the saddle.", "Of 36 candidate hops, the potential has a finished band for 29. The search dropped 3 of the 36 beforehand, for lying over about 5 eV halfway or for sliding to another resting place. With no correction for the cell's size, it has the limiting hop's top at 3.05 eV. The lowest hops that this calculation left to the potential are one from form A to form B, of 2.17 Å, with its top at 1.77 eV; one from form A to form C, of 2.67 Å, at 2.00 eV; one from form B to form C, of 2.01 Å, at 2.07 eV. Those with no finished band include one from form E to form F, of 2.24 Å, whose roughly relaxed middle lies at 3.27 eV.", "The easiest path, which crosses the crystal along [1 0 −1], takes 1.99 eV, by a calculation that rests partly on structures which only the potential relaxed.", "To the potential this lattice is squeezed, with a mean pressure of 1.1 GPa, which can shift its own values.", "In the supercell the potential has 2.00 eV for the saddle that limits its own easiest path, and on the same structures, with no atom moved, a second potential, PET-OMat, has 2.01 eV."]}, "run_times": {"this_property": ["The learned potential PET-MAD, relaxations and nudged elastic bands for an interstitial's hops, then single points of the smaller cell in PET-OMat (61 atoms, at least 29 paths, minima and saddles relaxed again with 301 atoms): 1.9 h on 16 vCPUs (AMD EPYC).", "The learned potential PET-MAD, finite-difference Hessian to precondition DFT's steps, 7 runs (61 atoms): 47 to 63 s each on 4 vCPUs, summing to 6.5 min.", "r²SCAN+rVV10 single point, 19 runs (61 atoms, 1 k-point, charged cell): 12 to 17 s each on 4 vCPUs, summing to 4.6 min.", "Together these used 32 vCPU-hours."]}}